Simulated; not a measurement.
{"formula": "CaTcO3", "space_group": "Pnma", "property": "refractive index and optical absorption", "method": {"name": "r²SCAN by independent particles, moved to HSE06's gap, without excitons, local fields, phonons or spin–orbit coupling", "program": "dft", "known_error": "We have no test on magnets, and in our tests on 54 other crystals with direct gaps over 1.2 eV, it missed the refractive index measured below the gap by 3% on average."}, "notes": ["In a magnet one shift for all transitions is crude, and those within an ion's own shell, which colour many such crystals, are missing.", "The onsets share the error of HSE06's gap. In our one test on a magnet of a 4d or 5d metal HSE06's gap was about 2 eV wider than the measured one, and in 44 magnetic insulators of 3d metals it missed by 0.7 eV on average.", "Coordinates of k are in the reciprocal axes of the conventional cell.", "The remaining notes are on the crystal's structure and ground state.", "r²SCAN can choose the wrong magnetic order, or give one to a crystal that really has none."], "caution": "The crystal's structure or ground state is in some doubt; see the notes after the results.", "values": {"refractive_index_at_long_wavelengths": 2.49, "electronic_permittivity": 6.18, "refractive_index_at_589_nm": 2.7, "refractive_index_at_589_nm_by_polarisation": {"along a": 2.74, "along b": 2.67, "along c": 2.69}, "birefringence_at_long_wavelengths": 0.046, "birefringence_at_589_nm": 0.067, "abbe_number": null, "onset_of_direct_absorption_at_1_per_μm_eV": 2.78, "onset_above_band_gap_eV": 0.2, "onset_of_direct_absorption_at_10_per_μm_eV": 3.13, "direct_absorption_at_589_nm_per_μm": 0, "efficiency_of_an_ideal_solar_cell_0.5_μm_thick_by_direct_absorption_percent": 7.0}, "structure": {"cell": {"a": 5.559, "b": 7.723, "c": 5.397}, "sites": [["Ca", "4c", 0.0539, 0.25, 0.4869], ["Tc", "4a", 0, 0, 0], ["O", "4c", 0.4728, 0.25, 0.5925], ["O", "8d", 0.2041, 0.5476, 0.7007]], "relaxed_in": "r²SCAN", "starting_structure": "a measured one from the Crystallography Open Database"}, "ground_state": {"method": "r²SCAN", "program": "dft", "energy_above_hull_meV_per_atom": 0, "magnetic_order": "antiferromagnetic"}, "notes_on_the_results": {"notes": ["Every transition is moved up by 1.25 eV, which makes the least direct gap 2.63 eV, as in HSE06. The band gap in HSE06 is 2.59 eV, and without phonons nothing is absorbed between the two.", "The transition across r²SCAN's least direct gap, at a point near k = (0.24, 0.04, 0.24), is forbidden or nearly so: its Kane energy 2|p|²/m is under 0.01 eV. The first transition at that point whose mean Kane energy is 1 eV or more lies 2.47 eV higher.", "The polarisations' onsets lie close together: their spread, from where one reaches 1 per μm to where all do, is 0.01 eV.", "Up to 10 eV, the mean ε₂, smoothed, has peaks of 13 at 3.5 eV, 7.1 at 5.8 eV, 4.8 at 7.4 eV and 5.0 at 9.0 eV.", "The mean index rises by 0.2463 from 656 to 486 nm, for an Abbe number of 6.9, which doesn't count, since the crystal absorbs at or near those wavelengths.", "Sunlight (AM1.5G) offers 5.2 mA/cm² above the band gap of 2.59 eV, of which a film 500 nm thick on a mirror, with no reflection at its front, absorbs 3.4. With only the radiative loss of a perfect absorber with that gap, a film's efficiency would be 7.0%.", "The remaining notes are on the crystal's structure and ground state.", "Without a U, the gap in r²SCAN of a compound with moments on an open d shell can be several times too narrow."]}, "run_times": {"this_property": ["HSE06 single point with band energies (20 atoms, 32 k-points, bands at 5 k-points, spin-polarised): 59 s on 16 vCPUs (Intel Xeon).", "r²SCAN single point with independent-particle optics, 2 runs (20 atoms, 180 k-points, spin-polarised): 45 s (1 k-point for the optics, 66 empty bands) and 12 min (94 empty bands) on 16 vCPUs (AMD EPYC).", "Together these used 3.6 vCPU-hours."]}}